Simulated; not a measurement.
{"formula": "HfZrN", "space_group": "P3m1", "property": "optical response and colour of a metal", "method": {"name": "r²SCAN", "program": "dft", "known_error": "In our tests on 21 metals, its reflectance near 633 nm missed the measured one by 4 percentage points in the median, but by 19 to 28 in copper, TiN and AuAl₂, and in an earlier test by 38 in VN."}, "notes": ["The spectrum is that of independent particles, without local fields or spin–orbit coupling. The free electrons' damping isn't calculated, but taken as 0.1 eV. The transitions between bands are smeared by 0.1 eV, and their lifetimes, which would smooth peaks and dips, are left out.", "A reflectance is a flat surface's at normal incidence, and the colour is that of its mirror reflection in daylight. They and ε are means over polarisations. The film is free-standing and has that mean ε, and the sunlight is AM1.5G. The sphere is far smaller than the wavelength, and a value for a range is a mean over photon energy.", "These are the figures of the magnetic order that is given, and can change much with that order. The plasma energy and colour can be far off if the moments are false.", "The lowest plasmon is taken as the first energy at which ε₁ rises through zero with an ε₂ under 2, or under 5 if that zero is sharp. The strongest peak of energy loss can lie far higher. Over 8 eV ε₁ often grazes zero, so the plasmon can be many eV wide, and another zero could have counted. Its energy hasn't been tested against measurement."], "caution": "The crystal's structure or ground state is in some doubt; see the notes after the results.", "values": {"unscreened_plasma_energy_of_free_electrons_eV": 3.92, "least_unscreened_plasma_energy_over_polarisations_eV": 3.83, "polarisation_of_plasmon_and_onset": "none, as they are those of the mean ε", "lowest_plasmon_eV": 16.36, "interband_onset_eV": null, "reflectance_percent": {"450 nm": 43, "550 nm": 46, "633 nm": 47, "650 nm": 47}, "permittivity_at_633_nm": {"ε1": 5.3, "ε2": 17}, "interband_ε2": {"0.5 eV": 13, "0.75 eV": 23, "1 eV": 22, "1.25 eV": 20, "1.5 eV": 14, "2 eV": 17, "3 eV": 11, "5 eV": 7.3}, "colour_CIELAB": {"L*": 74, "a*": 0, "b*": 4, "C*": 4}, "sunlight_absorbed_by_an_opaque_piece_percent": 51, "daylight_through_a_10_nm_film_percent": 30, "width_of_hyperbolic_range_eV": 0.0, "absorption_of_a_small_sphere_in_water_um2_per_um3": {"400 to 700 nm": 16, "700 to 1350 nm": 6.7}, "mean_interband_ε2_from_800_to_2500_nm": 20}, "structure": {"cell": {"a": 3.255, "c": 5.215}, "sites": [["Hf", "1a", 0, 0, 0], ["Zr", "1b", "1/3", "2/3", 0.4882], ["N", "1c", "2/3", "1/3", 0.2364]], "relaxed_in": "r²SCAN", "starting_structure": "a calculated one from the Alexandria database"}, "ground_state": {"method": "r²SCAN", "program": "dft", "energy_above_hull_meV_per_atom": 20, "magnetic_order": "ferromagnetic", "kind_of_order_is_decided_in_this_method": false}, "notes_on_the_results": {"notes": ["The free electrons' plasma energy is 3.92 eV (3.8 across c and 4.1 along c). The mean ε₁ first rises through zero at 0.71 eV, but with an ε₂ of 26 that is too damped to count as a plasmon. The lowest zero that is sharp, or has little loss, is the plasmon at 16.36 eV. By axis, the lowest plasmons are: none under 8 eV (a zero at 0.75 eV is too damped) across c and 7.49 eV (a zero at 0.64 eV is too damped) along c.", "Up to 8 eV, the mean ε₂ of the transitions between bands has local peaks of 24 at 0.9 eV, 17 at 2.0 eV and 8.5 at 6.4 eV. It is already over 1 at 0.3 eV, the lowest energy that is looked at, so no onset is given. A clear window, in which it stays under 1 just above the plasmon, is looked for only where the plasmon lies under 5 eV.", "At 633 nm, depending on the polarisation, it reflects 46% across c and 49% along c, a contrast of 2 points by the unrounded values.", "The absorption of a small sphere of it in water has no strong, clear peak between 0.5 and 5 eV, but rises to 44 μm² per μm³ by 5 eV. The sphere's plasmon needs ε₁ near −3.5 and a small ε₂.", "From 2.75 eV to 3.71 eV, ε₁ is negative for one polarisation and positive for another, and that is the widest of several such stretches. But to count as hyperbolic it has to be larger in size than ε₂ in both, and no such range is 0.05 eV wide. Within that stretch it comes nearest at 3.40 eV, where ε is 2.3 + 11i across c and −0.83 + 8.3i along c.", "The remaining notes are on the crystal's structure and ground state.", "DFT often gives a metal weak moments that the real one lacks, so this one's may not be real."]}, "run_times": {"this_property": ["r²SCAN single point with independent-particle optics (3 atoms, 5,200 k-points, 26 empty bands, spin-polarised): 13 min on 4 vCPUs (AMD EPYC)."]}}